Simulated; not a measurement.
{"formula": "C7H12AlBCl6N2", "space_group": "P2_1", "property": "relaxed structure and formation energy", "method": {"name": "r²SCAN+rVV10", "program": "dft", "known_error": "On molecular and organic crystals with hydrogen in our tests, none with a Hubbard U, it put 14 formation energies 0.1 eV per atom below their measured enthalpies, and made volumes 5% too small, on average. Its competing phases and elements may have used any of our builds. Put on one zero, their energies agreed within 0.13 meV per atom in nine of ten, but about one magnetic run in fifty ended in another state."}, "notes": ["The hull is built from a list of measured and predicted phases of these elements, in the same method. Most of those were relaxed by a learned potential and then loosely by DFT, which in a few left the potential's cell as it was.", "The formation energy leaves out zero-point energy, which matters with so much hydrogen.", "The cohesive energy is relative to free atoms, and not to free molecules.", "An organic compound can lie far above the hull and still keep, since its bonds change only over high barriers.", "The groups are judged by their atoms' distances, and leave out bonds to metals.", "A label such as N1 counts that element's sites, in the structure's order.", "Our list of phases has no other structure of this formula, so none was compared.", "In a crystal of molecules, the gap in r²SCAN+rVV10 was typically 35 to 45% narrower than by G₀W₀ in our tests."], "values": {"formation_energy_eV_per_atom": -0.547, "energy_above_hull_meV_per_atom": 128, "cohesive_energy_eV_per_atom": 4.32, "band_gap_eV": 3.2, "gap_is_direct": true, "least_direct_gap_eV": 3.2, "density_g_per_cm3": 1.64, "volume_Å3_per_atom": 13.07, "magnetic_order": "none", "covalent_groups_of_non_metals_per_formula_unit": {"C7H12BCl2N2": 1}, "dimensions_of_bonding": 0, "is_polar": true, "nearest_neighbours_Å": {"H–C": 1.08, "N–C": 1.36, "B–C": 1.54, "B–Cl": 1.74, "Al–Cl": 2.13}, "neighbours": {"N1 and N2": "3 C at 1.36 to 1.46 Å", "H1, H2, H3, H4, H5, H6, H7, H8, H9, H10, H11 and H12": "1 C at 1.08 to 1.09 Å", "Al": "4 Cl (1 at 2.13, 2 at 2.14 and 1 at 2.16 Å) [AlCl₄ tetrahedron]", "B": "1 C at 1.54 Å and 2 Cl at 1.74 and 1.75 Å", "C1 and C6": "3 H at 1.08 to 1.09 Å and 1 N at 1.46 Å", "C2": "2 N at 1.36 Å (106° apart) and 1 B at 1.54 Å", "C3 and C5": "1 N at 1.37 Å and 2 C at 1.38 to 1.48 Å", "C4 and C7": "3 H at 1.09 Å and 1 C at 1.48 Å", "Cl1 and Cl3": "1 B at 1.74 to 1.75 Å", "Cl2, Cl4, Cl5 and Cl6": "1 Al at 2.13 to 2.16 Å"}, "lowest_mixture_of_other_formulas": [{"formula": "CH4", "space_group": "I-43m", "share_of_atoms": 0.259, "formation_energy_eV_per_atom": -0.258, "structure_is_from": "the Materials Project"}, {"formula": "NH4Cl", "space_group": "P-43m", "share_of_atoms": 0.207, "formation_energy_eV_per_atom": -0.706, "structure_is_from": "the Materials Project"}, {"formula": "C", "share_of_atoms": 0.19}, {"formula": "BNH3Cl3", "space_group": "Pbca", "share_of_atoms": 0.184, "formation_energy_eV_per_atom": -0.949, "structure_is_by_analogy": true}, {"formula": "AlCl3", "space_group": "C2/m", "share_of_atoms": 0.138, "formation_energy_eV_per_atom": -1.856, "structure_is_from": "the Materials Project"}, {"formula": "BN", "space_group": "P6_3/mmc", "share_of_atoms": 0.023, "formation_energy_eV_per_atom": -1.409, "structure_is_from": "the Materials Project"}], "energy_above_that_mixture_meV_per_atom": 128}, "structure": {"cell": {"a": 8.252, "b": 10.398, "c": 8.865, "beta": 94.61}, "sites": [["N", "2a", 0.0807, 0, 0.2503], ["N", "2a", 0.2461, 0.9935, 0.0724], ["H", "2a", 0.0159, 0.5173, 0.5419], ["H", "2a", 0.0983, 0.6253, 0.6817], ["H", "2a", 0.1178, 0.8123, 0.4748], ["H", "2a", 0.1551, 0.4598, 0.6897], ["H", "2a", 0.2415, 0.9418, 0.5452], ["H", "2a", 0.2376, -0.0067, 0.8354], ["H", "2a", 0.331, 0.8055, 0.4674], ["H", "2a", 0.3642, 0.1133, 0.9264], ["H", "2a", 0.4261, 0.9495, 0.93], ["H", "2a", 0.4254, 0.4358, 0.7973], ["H", "2a", 0.4967, 0.7979, 0.2874], ["H", "2a", 0.4913, 0.8091, 0.0883], ["Al", "2a", 0.2795, 0.3408, 0.3458], ["B", "2a", 0.0215, 0.6188, 0.9977], ["C", "2a", 0.0567, 0.5274, 0.6609], ["C", "2a", 0.0996, 0.0401, 0.1068], ["C", "2a", 0.2118, 0.9289, 0.3046], ["C", "2a", 0.2259, 0.869, 0.4563], ["C", "2a", 0.3169, 0.9248, 0.1914], ["C", "2a", 0.3232, 0.0141, 0.9319], ["C", "2a", 0.4782, 0.8633, 0.1919], ["Cl", "2a", 0.0443, 0.2095, 0.8534], ["Cl", "2a", 0.0473, 0.3646, 0.2178], ["Cl", "2a", 0.2301, 0.618, 0.9738], ["Cl", "2a", 0.2354, 0.2203, 0.5345], ["Cl", "2a", 0.3742, 0.5233, 0.4191], ["Cl", "2a", 0.4487, 0.2449, 0.2128]], "relaxed_in": "r²SCAN+rVV10", "before_relaxation": {"source": "a measured one from the Crystallography Open Database", "space_group": "P2_1", "cell": {"a": 8.409, "b": 10.52, "c": 8.942, "beta": 93.72}, "sites": [["N", "2a", 0.0778, 0, 0.2481], ["N", "2a", 0.24, 0.989, 0.0705], ["H", "2a", 0.0214, 0.5271, 0.5538], ["H", "2a", 0.0968, 0.6159, 0.6854], ["H", "2a", 0.1272, 0.8228, 0.4714], ["H", "2a", 0.1427, 0.4684, 0.6808], ["H", "2a", 0.2316, 0.9423, 0.5294], ["H", "2a", 0.2332, 0.0127, 0.8449], ["H", "2a", 0.3169, 0.8199, 0.4646], ["H", "2a", 0.3825, 0.0811, 0.9311], ["H", "2a", 0.3821, 0.9301, 0.9091], ["H", "2a", 0.4481, 0.4263, 0.791], ["H", "2a", 0.4789, 0.7978, 0.2716], ["H", "2a", 0.4812, 0.8204, 0.0947], ["Al", "2a", 0.2814, 0.3393, 0.3403], ["B", "2a", 0.0218, 0.6155, 0.9988], ["C", "2a", 0.0571, 0.5304, 0.6603], ["C", "2a", 0.0981, 0.037, 0.1056], ["C", "2a", 0.2066, 0.9297, 0.3027], ["C", "2a", 0.2219, 0.874, 0.4549], ["C", "2a", 0.3097, 0.9225, 0.1909], ["C", "2a", 0.3159, 0.0046, 0.9268], ["C", "2a", 0.4689, 0.8616, 0.1916], ["Cl", "2a", 0.0438, 0.2052, 0.854], ["Cl", "2a", 0.0544, 0.361, 0.2162], ["Cl", "2a", 0.2248, 0.6176, 0.9707], ["Cl", "2a", 0.2391, 0.2276, 0.5329], ["Cl", "2a", 0.3744, 0.5209, 0.4028], ["Cl", "2a", 0.4428, 0.239, 0.2084]]}}, "measured": ["Measured at 103 K: a = 8.409 Å, b = 10.520 Å, c = 8.942 Å and β = 93.72° (Muthaiah et al., Organometallics, 2013; COD 4081781). The relaxed volume is 4.0% smaller. In the measured cell, the relaxed fractional coordinates put every atom but H within 0.15 Å of its measured place, and every H within 0.45 Å. A measured place of H is often rough, above all where it was found with X-rays, which hardly see H and put it too near the atom that it is bonded to."], "notes_on_the_results": {"notes": ["DFT reaches this structure both by itself and after a learned potential has taken the relaxation's first steps. No distortion of lower symmetry was looked for, except any that an order of spins or orbitals brings, so the crystal may be unstable against one.", "The strongest bonds, judged by their lengths, form separate C₇H₁₂BN₂Cl₂ and AlCl₄ groups, and the shortest contact between those is H–H at 2.37 Å. That joins two of one kind of part, and not parts of different kinds. Between atoms other than H it is B–Cl at 3.21 Å.", "The formation energy is relative to N₂ molecules, H₂ molecules, fcc Al, α-rhombohedral B, graphite and Cl₂ molecules.", "No moments survive from a start with parallel spins.", "The band gap is direct, at the zone-boundary point k = (0.5, 0, −0.5). The conduction bands are as low at the zone-boundary point k = (0.5, 0, 0), to within 0.01 eV. Here k is in the reciprocal axes of the conventional cell."]}, "run_times": {"relaxation_and_ground_state": ["The learned potential PET-MAD, first guess at the structure, which DFT may not use (58 atoms): 27 s on 4 vCPUs (AMD EPYC).", "r²SCAN+rVV10 single point, 2 runs (58 atoms, 16 k-points, spin-polarised): 27 to 45 s each on 16 vCPUs (Intel Xeon).", "r²SCAN+rVV10 relaxation, 3 runs (58 atoms): from 21 s (8 k-points, 7 steps) to 75 s (16 k-points, 12 steps) on 16 vCPUs (Intel Xeon), summing to 2.7 min.", "r²SCAN+rVV10 single point with band energies, 2 runs (58 atoms, 16 k-points): 41 s (bands at 35 k-points) and 66 s (bands at 61 k-points) on 16 vCPUs (Intel Xeon).", "Together these used 92 vCPU-minutes."]}}